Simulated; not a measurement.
{"formula": "BiTeI", "space_group": "P2_1/m", "property": "point defect", "of": {"defect": "interstitial Bi"}, "method": {"name": "HSE06 supercell at one k-point, with the atoms held where r²SCAN+rVV10 left them after a search in PBEsol, and corrected for its size", "program": "VASP 6.6.1, with our DFT code for the band gap and the permittivities, and pydefect 0.10.1 for the correction"}, "notes": ["Charges from +3 to −1 were calculated, in a supercell of 48 atoms whose images lie 13.5 Å apart. There, at one mean-value k-point, away from Γ, VASP relaxed 21 defect structures with PBEsol, and then, with r²SCAN+rVV10, the best at each charge that the defect held. A relaxation stops, often at its first step in the second functional, once it is predicted to gain under 4 meV more in the first or 8 meV in the second, and that gain is counted. One that runs out of steps may have up to 50 meV left. The size correction (after Kumagai and Oba) uses a static permittivity of 8 to 36 by axis.", "The search stops at a charge of +3, though the defect has more electrons to lose. So a level may be missing where the Fermi level is low.", "Only its likeliest places were calculated, so a lower one may have been missed. Only the nearest neighbours are listed, so longer bonds may be left out.", "The remaining notes are on the crystal's structure and ground state.", "Without spin–orbit coupling, the gap in r²SCAN+rVV10 of a compound of Pb, Bi or Po can be far wider than the real one, as it is in PbTe and Bi₂Te₃.", "With spin–orbit coupling a gap in r²SCAN+rVV10 is usually too narrow, so it needn't be nearer the real one than the gap without."], "caution": "Some of these results are doubtful; see the notes after them.", "values": {"host_band_gap_eV": 1.73, "stable_charges": [3, -1], "further_charges_may_be_stable": true, "transition_levels": [{"charges": "+3/-1", "above_valence_band_eV": 1.21, "below_conduction_band_eV": 0.52}]}, "structure": {"cell": {"a": 6.97, "b": 4.36, "c": 7.677, "beta": 90.81}, "sites": [["Bi", "2e", 0.0129, 0.25, 0.2288], ["Te", "2e", 0.7359, 0.25, 0.9208], ["I", "2e", 0.273, 0.25, 0.5887]], "relaxed_in": "r²SCAN+rVV10", "starting_structure": "a calculated one from the Alexandria database"}, "ground_state": {"method": "r²SCAN+rVV10", "program": "our DFT code", "energy_above_hull_meV_per_atom": 10, "magnetic_order": "none"}, "notes_on_the_results": {"notes": ["From another starting structure this defect rearranged the whole cell, so a lower form exists, its energies are upper limits, and its levels may be wrong.", "VASP then ran HSE06 on six of the defect's structures and on the perfect cell, with the atoms held. Those are the states that were stable in r²SCAN or might become so, and the hybrid hasn't tested any other charge. The valence-band top is the perfect cell's highest level, moved by r²SCAN's step from its k-point to the true top, and the gap of 1.7 eV is HSE06's by our DFT code. These values leave out spin–orbit coupling, which narrows the ground state's gap by 1.02 eV.", "As the Fermi level rises through the gap, the defect's charge goes from +3 to −1. (+3/−1) lies 1.21 eV above the valence-band top and 0.52 eV below the conduction-band bottom. It takes more than one electron at once (negative U), and there the charge +2 lies 0.05 eV higher, +1 lies 0.02 eV higher and 0 lies 0.21 eV higher.", "Counting from the valence-band top, the study from r²SCAN+rVV10's energies, in the same gap, has (+3/+2) at 1.18 eV; (+2/−1) at 1.23 eV. That study's energy at a charge of +2 isn't plain r²SCAN's, whose self-interaction tends to spread a carrier. The trapped electron's energy is taken from its orbital, as calculated in the same structure without that carrier. Not all of that study's levels are settled.", "At a charge of +3, it has 3 Te at 3.04 Å and 3 I at 3.14 to 3.18 Å. At a charge of −1, it has 3 I at 2.85 to 3.43 Å and 2 Bi at 3.05 to 3.10 Å, and one I atom has moved 1.6 Å away from it.", "With self-interaction taken out, the study in r²SCAN traps an electron 0.55 eV from the conduction-band bottom, at a charge of +2. Methods can differ by half an eV or more on such a carrier, even on one structure.", "The remark that a lower form exists rests on a run at a charge of +5, beyond the charges that were calculated here. So a further charge may be stable, but that doesn't show a lower form at any of these.", "The remaining notes are on the crystal's structure and ground state.", "The crystal lies 10 meV per atom above another structure of this formula, one from the Materials Project in space group P3m1."], "on_the_method": {"known_error": "This sort of defect wasn't checked systematically, but donors' levels deeper than 0.1 eV were 0.3 eV from measured ones on average, and anion vacancies' 0.5 eV."}}, "run_times": {"this_property": ["Our DFT code, r²SCAN single point, 2 runs (6 atoms): 10 s (48 k-points) and 14 s (168 k-points) on 4 vCPUs (Intel Xeon).", "Our DFT code, r²SCAN single point with band energies, 4 runs (6 atoms): from 11 s (105 k-points, bands at 4 k-points) to 26 s (48 k-points, bands at 95 k-points) on 4 vCPUs (Intel Xeon), summing to 65 s.", "Our DFT code, HSE06 single point with band energies (6 atoms, 48 k-points, bands at 5 k-points): 60 s on 16 vCPUs (AMD EPYC).", "Our DFT code, r²SCAN DFPT Γ-point phonons, permittivity and Born charges with their ground state (6 atoms, 72 k-points, 270-point k-mesh for the density and further k-points of its own for the field's response): 55 s on 16 vCPUs (AMD EPYC).", "pydefect, finite-size charge corrections, 33 runs: 1 to 7 s each on 4 vCPUs, summing to 1.9 min.", "Its runs, timed or not, include those on the perfect crystal, and the semilocal search for the defect's structures."]}}